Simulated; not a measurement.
{"formula": "InAl3P4", "space_group": "P-43m", "property": "a dopant's or impurity's charge states, levels and formation energy", "of": {"defect": "K on Al's site"}, "series": ["Guests on Al's site in InAl3P4 (P-43m)", "K on Al's site in different crystals"], "results": {"r²SCAN": {"method": {"name": "r²SCAN supercell at one k-point, searched from several starting structures in PBEsol, corrected for its size, and set against HSE06's band edges", "program": "VASP 6.6.1 for the supercells and the alignment of the band edges, and our DFT code for the host's permittivities, gap in HSE06 and competing phases, with our own scripts for the search, the relaxations and the size correction", "known_error": "As it's run here, against 16 measured levels of s and p elements on a site (12 in Si or Ge), this method was 0.09 eV off on average, or 7% of the gap (34% at worst), where guessing mid-gap is 31% off. That passed our mark. It gave no value for 2 more. The tests of the method as it's run here weren't blind: the calculation, and our rules for which values count, were refined after results on those cases had been seen, though nothing was fitted to them. Formation energies were checked only for 8 interstitial 3d metals in Si, and were 0.43 eV (16%) from measured ones on average, and mostly too low.", "formation_energies": "They are VASP's, and aren't shifted to our DFT code's, since no repeat in that code gave one. Only one of the host's elements is set by our DFT code's formation energy of the host. VASP's PAW files here are lighter, and on 247 binary compounds such files' formation energies differed from our DFT code's by 2% on average, but by up to 0.6 eV an ion in oxides."}, "values": {"stable_charges": null, "transition_levels": null, "formation_energy_with_fermi_level_at_valence_band_top_eV": null, "formation_energy_with_fermi_level_in_mid_gap_eV": null}}, "HSE06": {"method": {"name": "HSE06 supercell at one k-point, with the atoms relaxed from where r²SCAN left them after a search in PBEsol, and corrected for its size", "program": "Our DFT code, after the semilocal runs in VASP 6.6.1, with our own scripts for the search, the relaxations and the size correction", "known_error": "As it's run here, against 18 measured levels of s and p elements on a site (13 in Si or Ge), this method was 0.08 eV off on average, or 9% of the gap (36% at worst), and mostly too high, where guessing mid-gap is 32% off. That passed our mark. The tests of the method as it's run here weren't blind: the calculation, and our rules for which values count, were refined after results on those cases had been seen, though nothing was fitted to them."}, "values": {"stable_charges": null, "transition_levels": null}}, "DD-RSH-CAM": {"method": {"name": "DD-RSH-CAM supercell at one k-point, with the atoms relaxed from where r²SCAN left them after a search in PBEsol, and also from where the other hybrid did, and corrected for its size", "program": "Our DFT code, after the semilocal runs in VASP 6.6.1, with our own scripts for the search, the relaxations and the size correction", "known_error": "As it's run here, against 16 measured levels of s and p elements on a site (13 in Si or Ge), this method was 0.10 eV off on average, or 10% of the gap (42% at worst), and mostly too high, where guessing mid-gap is 31% off. That passed our mark. It gave no value for 2 more. The tests of the method as it's run here weren't blind: the calculation, and our rules for which values count, were refined after results on those cases had been seen, though nothing was fitted to them."}, "values": {"stable_charges": null, "transition_levels": null}}}, "explaining_quantities": {"about": "These are for the first supercell, and the charges that came out stable, except those whose energy is only an estimate. Each functional relaxes from the last one's structure, and stops once it's predicted to gain under 8 meV more (16 in r²SCAN, after its first step), so distances may be a few hundredths of an Å off its own minimum, or still the last one's. One k-point can split bonds that should be equal, by as much as 6% for a soft centre in a narrow gap, and so a splitting of that size doesn't show a real distortion. A guest's move off its site may be false too. Orbitals are Kohn–Sham ones at the supercell's one k-point, which misses the band edges, and count from that functional's own valence-band top with no correction for the cell's charge, so they aren't transition levels. The nearest atoms needn't all be bonded.", "host_band_edges_on_r²SCAN's_structure_with_the_mean_potentials_aligned": {"r²SCAN": {"valence_band_top_eV": 0.0, "conduction_band_bottom_eV": 2.06}, "HSE06": {"valence_band_top_eV": -0.28, "conduction_band_bottom_eV": 2.12}}, "r²SCAN": {"moments_and_shares": "within VASP's atomic spheres", "nearest_atoms_of_the_replaced_atom_Å": {"P": [2.38, 2.38, 2.38, 2.38]}, "by_charge": {"+1": {"is_settled": false, "nearest_atoms_Å": {"P": [2.84, 2.85, 3.01, 3.03]}, "guest_off_its_site_Å": 0.71, "largest_move_of_a_host_atom_Å": 0.81, "the_cell's_moment_μB": 1, "moment_on_the_guest_μB": 0.02, "highest_filled_orbital": {"eV": -0.22, "percent_on_the_guest": 4}, "lowest_empty_orbital": {"eV": 0.54, "percent_on_the_guest": 7}}, "0": {"is_settled": false, "nearest_atoms_Å": {"P": [2.84, 2.85, 2.87, 2.98]}, "guest_off_its_site_Å": 0.65, "largest_move_of_a_host_atom_Å": 0.78, "the_cell's_moment_μB": 2, "moment_on_the_guest_μB": 0.08, "highest_filled_orbital": {"eV": 0.31, "percent_on_the_guest": 7}, "lowest_empty_orbital": {"eV": 0.6, "percent_on_the_guest": 12}}, "-1": {"is_settled": false, "nearest_atoms_Å": {"P": [2.79, 2.84, 2.86, 2.88]}, "guest_off_its_site_Å": 0.51, "largest_move_of_a_host_atom_Å": 0.89, "percent_of_the_trapped_carrier_on_the_guest": 10}, "-2": {"is_settled": false, "nearest_atoms_Å": {"P": [2.83, 2.85, 2.89, 2.9]}, "guest_off_its_site_Å": 0.53, "largest_move_of_a_host_atom_Å": 0.95, "the_cell's_moment_μB": 0, "highest_filled_orbital": {"eV": 0.69, "percent_on_the_guest": 8}, "lowest_empty_orbital": {"eV": 2.47, "percent_on_the_guest": 1}}}}, "HSE06": {"moments_and_shares": "Hirshfeld's and Voronoi's, in our DFT code", "nearest_atoms_of_the_replaced_atom_Å": {"P": [2.38, 2.38, 2.38, 2.39]}, "by_charge": {"+1": {"is_settled": false, "nearest_atoms_Å": {"P": [2.91, 2.92, 2.92, 3.0], "In": [3.57], "Al": [3.61, 3.62]}, "guest_off_its_site_Å": 0.65, "largest_move_of_a_host_atom_Å": 0.71, "the_cell's_moment_μB": 1, "moment_on_the_guest_μB": 0.07, "highest_filled_orbital": {"eV": -0.28, "percent_on_the_guest": 3}, "lowest_empty_orbital": {"eV": 0.96, "percent_on_the_guest": 7}}, "0": {"is_settled": false, "nearest_atoms_Å": {"P": [2.86, 2.86, 2.88, 2.95]}, "guest_off_its_site_Å": 0.64, "largest_move_of_a_host_atom_Å": 0.8, "the_cell's_moment_μB": 2, "moment_on_the_guest_μB": 0.12, "highest_filled_orbital": {"eV": 0.23, "percent_on_the_guest": 4}, "lowest_empty_orbital": {"eV": 1.0, "percent_on_the_guest": 7}}, "-1": {"is_settled": false, "nearest_atoms_Å": {"P": [2.79, 2.86, 2.87, 2.87]}, "guest_off_its_site_Å": 0.53, "largest_move_of_a_host_atom_Å": 0.94, "the_cell's_moment_μB": 1, "moment_on_the_guest_μB": 0.06, "highest_filled_orbital": {"eV": 0.34, "percent_on_the_guest": 4}, "lowest_empty_orbital": {"eV": 1.26, "percent_on_the_guest": 6}}, "-2": {"is_settled": false, "nearest_atoms_Å": {"P": [2.84, 2.84, 2.86, 2.87]}, "guest_off_its_site_Å": 0.48, "largest_move_of_a_host_atom_Å": 0.92, "the_cell's_moment_μB": 0, "highest_filled_orbital": {"eV": 0.61, "percent_on_the_guest": 5}, "lowest_empty_orbital": {"eV": 2.85, "percent_on_the_guest": 1}}}}, "DD-RSH-CAM": {"moments_and_shares": "Hirshfeld's and Voronoi's, in our DFT code", "nearest_atoms_of_the_replaced_atom_Å": {"P": [2.38, 2.38, 2.38, 2.38]}, "by_charge": {"+1": {"is_settled": false, "nearest_atoms_Å": {"P": [2.91, 2.92, 2.92, 3.0], "In": [3.56], "Al": [3.6, 3.61]}, "guest_off_its_site_Å": 0.66, "the_cell's_moment_μB": 1, "moment_on_the_guest_μB": 0.07, "highest_filled_orbital": {"eV": -0.29, "percent_on_the_guest": 3}, "lowest_empty_orbital": {"eV": 1.14, "percent_on_the_guest": 7}}, "0": {"is_settled": false, "nearest_atoms_Å": {"P": [2.86, 2.86, 2.87, 2.94]}, "guest_off_its_site_Å": 0.64, "largest_move_of_a_host_atom_Å": 0.8, "the_cell's_moment_μB": 2, "moment_on_the_guest_μB": 0.12, "highest_filled_orbital": {"eV": 0.24, "percent_on_the_guest": 4}, "lowest_empty_orbital": {"eV": 1.18, "percent_on_the_guest": 7}}, "-1": {"is_settled": false, "nearest_atoms_Å": {"P": [2.79, 2.85, 2.87, 2.87]}, "guest_off_its_site_Å": 0.53, "largest_move_of_a_host_atom_Å": 0.93, "the_cell's_moment_μB": 1, "moment_on_the_guest_μB": 0.06, "highest_filled_orbital": {"eV": 0.37, "percent_on_the_guest": 5}, "lowest_empty_orbital": {"eV": 1.47, "percent_on_the_guest": 6}}, "-2": {"is_settled": false, "nearest_atoms_Å": {"P": [2.84, 2.84, 2.86, 2.86]}, "guest_off_its_site_Å": 0.49, "largest_move_of_a_host_atom_Å": 0.93, "the_cell's_moment_μB": 0, "highest_filled_orbital": {"eV": 0.62, "percent_on_the_guest": 5}, "lowest_empty_orbital": {"eV": 3.01, "percent_on_the_guest": 1}}}}}, "structure": {"host": {"relaxed_in": "r²SCAN", "relaxed_by": "our DFT code", "cell": {"a": 5.579}, "sites": [["In", "1a", 0, 0, 0], ["Al", "3c", 0, 0.5, 0.5], ["P", "4e", 0.261, 0.261, 0.261]], "starting_structure": "an ordered model of a disordered alloy, made by putting other elements into a structure from the Materials Project or the Crystallography Open Database and relaxing it with the learned potential PET-OMat"}, "defect_in_r²SCAN": {"supercell_vectors_Å": [[-5.579, -5.579, 5.579], [-5.579, 5.579, 5.579], [-5.579, 0.0, -11.159]], "the_16_nearest_atoms_from_the_guest_by_charge_Å": {"+1, not settled": [["P", -1.31, 1.57, -1.98], ["P", -1.25, -2.02, 1.58], ["P", 2.39, 1.28, 1.32], ["P", 2.16, -1.54, -1.46], ["Al", -2.3, -0.22, 2.71], ["Al", -2.3, 2.72, -0.17], ["In", 0.63, 2.58, 2.6], ["P", -3.48, 1.12, 1.14], ["Al", -2.28, -0.25, -3.11], ["Al", -2.27, -3.15, -0.21], ["In", 0.68, 2.63, -3.05], ["P", -3.47, -1.54, -1.51], ["In", 0.76, -3.08, 2.64], ["In", 0.69, -2.94, -2.91], ["P", -0.82, 1.08, 4.01], ["P", -0.83, 4.02, 1.15]], "0, not settled": [["P", -1.34, 1.59, -1.95], ["P", -1.29, -1.97, 1.6], ["P", 2.25, 1.26, 1.26], ["P", 2.1, -1.53, -1.47], ["Al", -2.31, -0.17, 2.73], ["Al", -2.32, 2.75, -0.15], ["In", 0.69, 2.62, 2.61], ["Al", -2.31, -0.21, -3.08], ["P", -3.51, 1.14, 1.14], ["Al", -2.3, -3.11, -0.17], ["In", 0.67, 2.66, -3.0], ["In", 0.72, -3.04, 2.66], ["P", -3.51, -1.51, -1.49], ["In", 0.68, -2.93, -2.9], ["P", -0.83, 1.15, 4.01], ["P", -0.85, 4.05, 1.18]], "-1, not settled": [["P", 1.79, 1.47, 1.56], ["P", -1.92, 1.1, -1.78], ["P", -1.86, -1.85, 1.13], ["P", 1.39, -1.85, -1.72], ["In", -0.27, 2.52, 2.59], ["Al", 2.71, 2.56, -0.31], ["Al", 2.71, -0.4, 2.63], ["In", -0.28, 2.41, -3.07], ["Al", -3.08, 2.44, -0.34], ["Al", -3.08, -0.44, 2.48], ["In", -0.28, -3.17, 2.47], ["Al", 2.6, -0.44, -3.07], ["Al", 2.6, -3.21, -0.34], ["P", 3.91, 0.94, -1.59], ["P", -1.66, 3.86, 1.0], ["P", -1.66, 0.89, 3.91]], "-2, not settled": [["P", 1.82, 1.44, 1.62], ["P", -1.96, 1.08, -1.77], ["P", 1.39, -1.9, -1.67], ["P", -1.86, -1.89, 1.17], ["In", -0.21, 2.44, 2.6], ["Al", 2.67, 2.48, -0.22], ["Al", 2.68, -0.4, 2.64], ["In", -0.29, 2.37, -3.04], ["Al", -3.08, 2.4, -0.29], ["Al", -3.07, -0.49, 2.52], ["Al", 2.61, -0.49, -3.01], ["In", -0.27, -3.22, 2.51], ["Al", 2.62, -3.26, -0.3], ["P", 1.19, 3.81, -1.55], ["P", -1.66, 3.81, 1.05], ["P", 3.91, 0.91, -1.54]]}}}, "notes": {"on all the methods": ["Charges from +4 to −2 were calculated, in a supercell of 48 atoms whose images lie 9.7 Å apart. There, at one mean-value k-point, away from Γ, VASP relaxed 30 defect structures with PBEsol, and then, with r²SCAN, the best at each charge that the defect held. A relaxation stops, often at its first step in the second functional, once it is predicted to gain under 4 meV more in the first or 8 meV in the second (16 after its first step), and that gain is counted. One that runs out of steps may have up to 50 meV left. The size correction (after Kumagai and Oba) uses a static permittivity of 10.2.", "Only the nearest neighbours are listed, so longer bonds may be left out.", "Every value leaves out spin–orbit coupling, which in r²SCAN narrows the host's gap by 0.04 eV (2%).", "The host was relaxed with its symmetry kept. On a coarser k-mesh that both codes took, VASP's gap with the supercell's PAW files differs from our DFT code's in HSE06 by +0.001 eV (+0.1%), and in DD-RSH-CAM by +0.004 eV (+0.1%).", "DD-RSH-CAM's share of exact exchange comes from the electronic permittivity in r²SCAN, and wasn't made self-consistent. Fitted to the screening in the random-phase approximation on r²SCAN's bands, its inverse range is 1.23 Å⁻¹.", "The search can miss a lower structure. In the quickest 59 settled defects of a random sample, twelve further random starting structures at each charge that they held lowered the least energy at some Fermi level by over 0.1 eV in 8, in r²SCAN's first supercell, and by up to 1.3 eV (26% of that gap). This record's search had no such random structures.", "To scale any error here, 0.1 eV is 4.2% of this crystal's gap in HSE06. The tests and other runs of ours that the methods' notes cite mostly used earlier builds of the programs."], "on r²SCAN": ["The band edges are HSE06's, by our DFT code, 2.4 eV apart, with the top placed by VASP. Aligned by the mean electrostatic potential, HSE06's valence-band top lies 0.28 eV below r²SCAN's, and its conduction-band bottom 0.06 eV above r²SCAN's, whose gap is 2.06 eV with the supercell's settings. Unless it is said below, a deep level stays put while those edges move, so its depth changes by that edge's shift.", "The defect's levels aren't settled, since at a charge of +4 a rearrangement reached the far half of the cell. Started from the same rearrangement, the perfect supercell gains nothing that matters in PBEsol, so the rearrangement is the defect's own, and reaches too far for this cell.", "The study goes on without counting those runs of the defect, so none of the numbers below is settled. As the Fermi level rises through the gap, the defect's charge goes from +1 to 0, then −1, then −2. (+1/0) lies 0.55 eV above the valence-band top and 1.85 eV below the conduction-band bottom. (0/−1) isn't settled: it comes out 0.86 eV above the valence-band top and 1.55 eV below the conduction-band bottom, but would move towards the trapped hole's level by as much as that one is too deep. The crossing (0/−2) doesn't depend on that, and lies 1.13 eV above the valence-band top. (−1/−2) lies 1.40 eV above the valence-band top and 1.00 eV below the conduction-band bottom: its hole traps itself on a single P (one with 2 Al, 1 In and 1 K neighbours). That comes from the closed shell's own orbital, counted from the band edge, which avoids the self-interaction that spreads such a carrier. This level moves with that edge, so HSE06's shift is no part of its depth.", "At a charge of −2, it has 4 P at 2.83 to 2.90 Å, where Al had 4 P at 2.38 Å, and lies 0.5 Å off the site, and one P atom has moved 0.9 Å away from the defect's site. At a charge of 0, with two unpaired electrons and 61% of the atoms' spin on two P, it has 4 P at 2.84 to 2.98 Å, where Al had 4 P at 2.38 Å, and lies 0.7 Å off the site, and 2 P atoms have moved 0.8 Å away from the defect's site. At a charge of +1, with one unpaired electron and 70% of the atoms' spin on three P, it has 4 P at 2.84 to 3.03 Å, where Al had 4 P at 2.38 Å, and lies 0.7 Å off the site, and 2 P atoms have moved 0.8 Å away from the defect's site. At a charge of −1 the defect has the trapped hole. 57% of its orbital is on one P, with 10% on one K nearby. The P's 2 bonds to Al, of 2.28 Å, lengthen by 0.07 Å, its bond to In, of 2.47 Å, lengthens by 0.07 Å, and its bond to K, of 2.83 Å, shortens by 0.05 Å.", "Formation energy, not settled: 3.73 eV with the Fermi level in mid-gap (3.52 eV at the valence-band top and 1.53 eV at the conduction-band bottom), under the conditions of growth that favour the defect most, with chemical potentials, counted from the elements at 0 K, of −0.84 eV for K and −1.11 eV for Al, in equilibrium with solid K₂P₃ from the Materials Project, solid K₃Al₂P₃ (structure by analogy) and solid AlP from the Materials Project. These energies put the crystal 12 meV per atom above its competing phases of other formulas, which is within the functional's error, so it is taken as level with them, which narrows the chemical potentials' range or fixes them.", "At a charge of −1 the defect can capture an electron from the conduction-band bottom, which frees 1.00 eV. Its luminescence isn't settled, since its levels aren't, so these numbers are only for information. The atoms then move, by 1.5 amu^½ Å in mass-weighted distance, and give 0.21 eV to phonons, so the emission peaks at 0.78 eV. Of that relaxation, 0.07 eV is the correction for the cell's size, mostly for the ions' polarisation beyond it. The motion and its forces are only those within the cell. By the forces that set off that motion, the phonons' mean energy is 40 meV, and so the Huang–Rhys factor is 5.3. That makes the band 0.22 eV wide at half its height in the cold, and 0.27 eV at 300 K. The two states' parabolas cross 0.72 eV up, which is the classical barrier to capture without light. Any error in HSE06's gap passes into these energies.", "At a charge of +4 at least one starting structure didn't settle, or moved atoms too far out for this cell, and is left out. The spin isn't settled, since with three unpaired electrons the charge of +1 lies only about 0.01 eV higher than with one.", "These further numbers aren't settled. Another state at a charge of +4 isn't counted, since a rearrangement reached the far half of the cell. If it is counted, then by r²SCAN's own states, at +4, +3, +2, +1, 0, −1 and −2, without the trapped one, (+4/0) lies 0.61 eV above the valence-band top.", "The chemical potentials rest on energies at 0 K in r²SCAN, by our DFT code, of the elements, the host and any competing phases, each relaxed within its symmetry and searched for lower magnetic states in small cells. Those phases were picked from lists of known and predicted crystals by earlier calculations and learned potentials' estimates, so one may have been missed. Unmeasured cells that seem to be only the host with a little of the guest weren't counted.", "The potentials depend on a compound of which our lists have no measured structure. If it isn't really so stable, the defect would usually cost less."], "on HSE06": ["The defect's levels aren't settled, since at a charge of +4 a rearrangement reached the far half of the cell. Started from the same rearrangement, the perfect supercell gains nothing that matters in PBEsol, so the rearrangement is the defect's own, and reaches too far for this cell. The study goes on without counting those runs of the defect, so none of the numbers below is settled.", "Our DFT code then relaxed the perfect cell and ten of the defect's structures in HSE06, on the same lattice. The perfect cell's atoms moved by up to 0.01 Å, which gained 0.00 eV, and the defect's structures were given the same moves beforehand. The valence-band top and the gap of 2.40 eV are HSE06's by our DFT code for the crystal's own cell, whose atoms were relaxed likewise, but on a k-mesh and with its symmetry kept. That hardly changed the gap.", "At each structure's end our DFT code searched for a lower electronic state, with the net spin free. The atoms were held in that search, so it can miss a state that is lower only once they have moved. At a charge of +2 the state that counts is that search's, with opposed moments and no net spin, and lies 0.06 eV below the state with two unpaired electrons from which the search began, which is part of its gain on relaxing.", "As the Fermi level rises through the gap, the defect's charge goes from +1 to 0, then −1, then −2. (+1/0) lies 0.46 eV above the valence-band top and 1.94 eV below the conduction-band bottom. (0/−1) lies 0.81 eV above the valence-band top and 1.59 eV below the conduction-band bottom. (−1/−2) lies 1.26 eV above the valence-band top and 1.15 eV below the conduction-band bottom.", "Counting from the valence-band top, the study from r²SCAN's energies, in the same gap, has (+1/0) at 0.55 eV; (0/−1) unsettled at 0.86 eV; (−1/−2) at 1.40 eV. That study's energy at a charge of −1 isn't plain r²SCAN's, whose self-interaction tends to spread a carrier. The trapped hole's energy is taken from its orbital, as calculated in the same structure without that carrier.", "At a charge of −2, it has 4 P at 2.84 to 2.87 Å, where Al had 4 P at 2.38 Å, and lies 0.5 Å off the site, and one P atom has moved 0.9 Å away from the defect's site. At a charge of −1, with one unpaired electron and 58% of the atoms' spin on one P, it has 4 P at 2.79 to 2.87 Å, where Al had 4 P at 2.38 Å, and lies 0.5 Å off the site, and one P atom has moved 0.9 Å away from the defect's site. At a charge of 0, with two unpaired electrons and 60% of the atoms' spin on two P, it has 4 P at 2.86 to 2.95 Å, where Al had 4 P at 2.38 Å, and lies 0.6 Å off the site, and 2 P atoms have moved 0.8 Å away from the defect's site. At a charge of +1, with one unpaired electron and 70% of the atoms' spin on three P, it has 4 P at 2.91 to 3.00 Å, where Al had 4 P at 2.38 Å, and lies 0.6 Å off the site, and 3 P atoms have moved 0.6 to 0.7 Å away from the defect's site.", "The defect's own relaxation in HSE06 gained 0.02 eV at +4, 0.02 eV at +3, 0.07 eV at +2, 0.07 eV at +1, 0.02 eV at 0, 0.12 eV at −1 and 0.01 eV at −2. With self-interaction taken out, the study in r²SCAN traps a hole 1.40 eV from the valence-band top, at a charge of −1. Methods can differ by half an eV or more on such a carrier, even on one structure.", "At a charge of −1 the defect can capture an electron from the conduction-band bottom, which frees 1.15 eV. Its luminescence isn't settled, since its levels aren't, so these numbers are only for information. The atoms then move, by 1.9 amu^½ Å in mass-weighted distance, and give 0.21 eV to phonons, so the emission peaks at 0.93 eV. Of that relaxation, 0.05 eV is the correction for the cell's size, mostly for the ions' polarisation beyond it. The motion and its forces are only those within the cell. By the forces that set off that motion, the phonons' mean energy is 39 meV, and so the Huang–Rhys factor is 5.5. That makes the band 0.22 eV wide at half its height in the cold, and 0.27 eV at 300 K. The two states' parabolas cross 1.0 eV up, which is the classical barrier to capture without light. Any error in HSE06's gap passes into these energies.", "At a charge of +4 at least one starting structure didn't settle, or moved atoms too far out for this cell, and is left out.", "These further numbers aren't settled. Another state at a charge of +4 isn't counted, since a rearrangement reached the far half of the cell before the hybrid's own relaxation. If it is counted, then by HSE06's own states, at +4, +3, +2, +1, 0, −1 and −2, (+4/0) lies 0.65 eV above the valence-band top."], "on DD-RSH-CAM": ["The defect's levels aren't settled, since at a charge of +4 a rearrangement reached the far half of the cell. Started from the same rearrangement, the perfect supercell gains nothing that matters in PBEsol, so the rearrangement is the defect's own, and reaches too far for this cell. The study goes on without counting those runs of the defect, so none of the numbers below is settled.", "Our DFT code then relaxed the perfect cell and eleven of the defect's structures in DD-RSH-CAM, on the same lattice. The perfect cell's atoms hardly moved. The valence-band top and the gap of 2.55 eV are DD-RSH-CAM's by our DFT code for the crystal's own cell, whose atoms were relaxed likewise, but on a k-mesh and with its symmetry kept. That hardly changed the gap. DD-RSH-CAM's share of exact exchange falls from 100% at short range to 13% at long range, which is the inverse of the crystal's electronic permittivity, and is half way between at 0.4 Å.", "At each structure's end our DFT code searched for a lower electronic state, with the net spin free. The atoms were held in that search, so it can miss a state that is lower only once they have moved. At a charge of +2 the state that counts is that search's, with opposed moments and no net spin, and lies 0.06 eV below the state with two unpaired electrons from which the search began, which is part of its gain on relaxing.", "At a charge of −1 the defect was also relaxed from the structure and spin that it has in HSE06, which gave no clearly lower state that it holds tightly.", "As the Fermi level rises through the gap, the defect's charge goes from +1 to 0, then −1, then −2. (+1/0) lies 0.57 eV above the valence-band top and 1.98 eV below the conduction-band bottom. (0/−1) lies 0.92 eV above the valence-band top and 1.63 eV below the conduction-band bottom. (−1/−2) lies 1.37 eV above the valence-band top and 1.18 eV below the conduction-band bottom.", "Counting from the valence-band top, the study from r²SCAN's energies, in HSE06's gap of 2.4 eV, has (+1/0) at 0.55 eV; (0/−1) unsettled at 0.86 eV; (−1/−2) at 1.40 eV. That puts (+1/0) 1.85 eV and (−1/−2) 1.00 eV below HSE06's conduction-band bottom. That study's energy at a charge of −1 isn't plain r²SCAN's, whose self-interaction tends to spread a carrier. The trapped hole's energy is taken from its orbital, as calculated in the same structure without that carrier.", "At a charge of −2, it has 4 P at 2.84 to 2.86 Å, where Al had 4 P at 2.38 Å, and lies 0.5 Å off the site, and one P atom has moved 0.9 Å away from the defect's site. At a charge of −1, with one unpaired electron and 59% of the atoms' spin on one P, it has 4 P at 2.79 to 2.87 Å, where Al had 4 P at 2.38 Å, and lies 0.5 Å off the site, and one P atom has moved 0.9 Å away from the defect's site. At a charge of 0, with two unpaired electrons and 60% of the atoms' spin on two P, it has 4 P at 2.86 to 2.94 Å, where Al had 4 P at 2.38 Å, and lies 0.6 Å off the site, and 2 P atoms have moved 0.8 Å away from the defect's site. At a charge of +1, with one unpaired electron and 70% of the atoms' spin on three P, it has 4 P at 2.91 to 3.00 Å, where Al had 4 P at 2.38 Å, and lies 0.7 Å off the site, and 3 P atoms have moved 0.6 to 0.7 Å away from the defect's site.", "The defect's own relaxation in DD-RSH-CAM gained 0.03 eV at +4, 0.02 eV at +3, 0.07 eV at +2, 0.06 eV at +1, 0.02 eV at 0, 0.01 eV at −1 and 0.01 eV at −2. With self-interaction taken out, the study in r²SCAN traps a hole 1.40 eV from the valence-band top, at a charge of −1. Methods can differ by half an eV or more on such a carrier, even on one structure.", "At a charge of −1 the defect can capture an electron from the conduction-band bottom, which frees 1.18 eV. Its luminescence isn't settled, since its levels aren't, so these numbers are only for information. The atoms then move, by 1.6 amu^½ Å in mass-weighted distance, and give 0.22 eV to phonons, so the emission peaks at 0.96 eV. Of that relaxation, 0.05 eV is the correction for the cell's size, mostly for the ions' polarisation beyond it. The motion and its forces are only those within the cell. By the forces that set off that motion, the phonons' mean energy is 39 meV, and so the Huang–Rhys factor is 5.5. That makes the band 0.22 eV wide at half its height in the cold, and 0.27 eV at 300 K. The two states' parabolas cross 1.1 eV up, which is the classical barrier to capture without light. Any error in DD-RSH-CAM's gap passes into these energies.", "At a charge of +4 at least one starting structure didn't settle, or moved atoms too far out for this cell, and is left out.", "These further numbers aren't settled. Another state at a charge of +4 isn't counted, since a rearrangement reached the far half of the cell before the hybrid's own relaxation. If it is counted, then by DD-RSH-CAM's own states, at +4, +3, +2, +1, 0, −1 and −2, (+4/0) lies 0.75 eV above the valence-band top."]}, "run_times": ["HSE06 single point, with a search for lower states, in our DFT code, 2 runs (48 atoms): 54 to 77 s each on 8 vCPUs (AMD EPYC, Intel Xeon).", "HSE06 relaxation, with a search for lower states, in our DFT code, 12 runs (48 atoms): 34 to 400 s each on 8 vCPUs (AMD EPYC, Intel Xeon).", "HSE06 band edges of the host in our DFT code, 2 runs (8 atoms): 5 to 9 s each on 16 vCPUs (AMD EPYC).", "HSE06 relaxation of the host's own cell in our DFT code (8 atoms): 13 s on 8 vCPUs (AMD EPYC).", "DD-RSH-CAM single point, with a search for lower states, in our DFT code, 2 runs (48 atoms): 44 to 67 s each on 8 vCPUs (AMD EPYC).", "DD-RSH-CAM relaxation, with a search for lower states, in our DFT code, 12 runs (48 atoms): 33 to 672 s each on 8 vCPUs (AMD EPYC, Intel Xeon).", "DD-RSH-CAM band edges of the host in our DFT code, 2 runs (8 atoms): 6 to 10 s each on 16 vCPUs (AMD EPYC).", "DD-RSH-CAM relaxation of the host's own cell in our DFT code (8 atoms): 36 s on 8 vCPUs (Intel Xeon)."]}